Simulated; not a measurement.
{"series": "one dangling bond's passivants (at H101, a dangling bond on Si, backed by two O and one Ge) in a stack of SiO₂ on Ge(001), by the passivant", "what_changes": "the passivant", "about": "These values are gathered from the members' own records, and the series may have further members that aren't given here. A pair of members is compared in the methods that have both. The methods disagree on it if two put it in opposite orders, each by more than any stated margin, and it's otherwise too close to tell if one is within that margin. Signs are counted likewise. A percentage is null where the mean size is within the margin. Agreement between methods doesn't show that they're right.", "quantities": [{"quantity": "the binding energy against the free atoms or radicals, in eV, with the Fermi level at mid-gap in Ge", "methods_and_checks": ["Plane-wave PAW DFT, with waves that fade out about a cutoff of 510 eV and end at 561, the one k-point (¼, ¼, ¼) and 0.01 eV of Gaussian smearing. The meta-GGA r²SCAN and the screened hybrid HSE06 each relaxed all the atoms, at a fixed lattice. The learned potential PET-MAD proposed the forms. Each defect is in its lowest held charge, and a group such as OH is whole unless a note says otherwise. A layer's band edges are calculated apart, in the same functional on a k-mesh, and lined up by the potential at its inner atoms. They are the bulk material's, and lack a thin layer's confinement, though a monolayer's are those of the lone sheet. A crystal's have r²SCAN's shift from spin–orbit coupling, which nothing else has, and a glass's lie in the tails of its bands. Against 10 measured activation energies of H₂'s reaction with dangling bonds and of the H's loss, with zero-point terms, HSE06 was 0.35 eV off on average (16% of their size). That missed our marks, but beat predicting no change between like cases. The others' mean misses were: HISS 0.36 eV (17%), r²SCAN 0.39 eV (18%). At the Si and Ge of a channel, its barriers counted from H₂ in the gas were on average 0.33 eV too low (21%), and its energies to free an H atom 0.48 eV too high (18%). Some of the measured barriers count from H₂ dissolved in the oxide, which could move that first error by 0.1 eV (6%) either way. Those are all in Si, SiGe, SiC or SiO₂, and no other material's, passivant's or step's energy was checked. r²SCAN's anharmonic X–H stretches were on average 2.6% from 12 measured ones, some of them on free surfaces. That failed our check, as it did no better between like cases than predicting no change. Against 10 measured levels of dangling bonds at Si and SiC under SiO₂, HSE06 was 0.58 eV off on average (28% of the gap). That failed our check, as it did no better between like cases than predicting no change. On Si its +1/0 levels were on average 0.31 eV too low (28%), and its 0/−1 levels 0.13 eV too high (12%). On SiC those of a C adatom over a second-layer C, which may not be the measured centre, were 2.01 eV too high (62%). Against 46 measured levels of main-group defects in bulk crystals, placed in the middle of such stacks' channels, HSE06 gave a value for 43, and was 0.13 eV off on average (7% of the gap). That missed our marks, but beat predicting no change between like cases. Against 24 measured levels of transition metals placed likewise, HSE06 was 0.18 eV off on average (13% of the gap). That passed our check. Against 9 measured levels in insulators, which are less surely assigned, HSE06 gave a value for 7, and was 0.54 eV off on average (8% of the insulator's calculated gap), mostly too low. That missed our marks, but beat predicting no change between like cases. Against 36 measured valence offsets at insulators, HSE06 was 0.73 eV off on average (36% of their size), mostly too low. That missed our marks, but beat predicting no change between like cases. HSE06's isotropic hyperfine couplings were a median of 22% from 9 measured ones. That missed our marks, but beat predicting no change between like cases."], "members": [{"member": "Cl", "note": "At mid-gap HSE06 has the charge +1 when bare, and 0 with the passivant. The stack was built round an H atom at this site, so a larger passivant may have less room than one that was there as the insulator grew. Bare: In r²SCAN charge 0 lies 0.57 eV lower, by its relaxation alone, once the defect has moved to a site nearby, which isn't counted here.", "HSE06": 3.39, "HISS": 3.53, "r²SCAN": 3.57}, {"member": "F", "note": "At mid-gap HSE06 has the charge +1 when bare, and 0 with the passivant. The stack was built round an H atom at this site, so a larger passivant may have less room than one that was there as the insulator grew. Bare: In r²SCAN charge 0 lies 0.57 eV lower, by its relaxation alone, once the defect has moved to a site nearby, which isn't counted here.", "HSE06": 5.54, "HISS": 5.72, "r²SCAN": 5.69}, {"member": "H", "note": "At mid-gap HSE06 has the charge +1 when bare, and 0 with the passivant. Bare: In r²SCAN charge 0 lies 0.57 eV lower, by its relaxation alone, once the defect has moved to a site nearby, which isn't counted here.", "HSE06": 2.88, "HISS": 2.99, "r²SCAN": 2.9}, {"member": "OH", "note": "At mid-gap HSE06 has the charge +1 when bare, and 0 with the passivant. The stack was built round an H atom at this site, so a larger passivant may have less room than one that was there as the insulator grew. Bare: In r²SCAN charge 0 lies 0.57 eV lower, by its relaxation alone, once the defect has moved to a site nearby, which isn't counted here.", "HSE06": 4.61, "HISS": 4.77, "r²SCAN": 4.72}], "agreement": {"margin": 0.05, "all methods": {"on_each_member's_sign": {"agree": 4, "disagree": 0}, "on_each_pair's_order": {"agree": 6, "disagree": 0}}, "HISS against HSE06": {"on_each_member's_sign": {"agree": 4, "disagree": 0}, "on_each_pair's_order": {"agree": 6, "disagree": 0}, "mean_difference": 0.147, "mean_absolute_difference_as_percent_of_the_mean_size": 3.6, "mean_absolute_difference_in_changes_between_members_as_percent_of_their_mean_size": 2.5}, "r²SCAN against HSE06": {"on_each_member's_sign": {"agree": 4, "disagree": 0}, "on_each_pair's_order": {"agree": 6, "disagree": 0}, "mean_difference": 0.115, "mean_absolute_difference_as_percent_of_the_mean_size": 2.8, "mean_absolute_difference_in_changes_between_members_as_percent_of_their_mean_size": 5.7}}}, {"quantity": "the energy that passivation takes up, in eV, with atoms exchanged with their elements and the Fermi level at mid-gap in Ge", "methods_and_checks": ["Plane-wave PAW DFT, with waves that fade out about a cutoff of 510 eV and end at 561, the one k-point (¼, ¼, ¼) and 0.01 eV of Gaussian smearing. The meta-GGA r²SCAN and the screened hybrid HSE06 each relaxed all the atoms, at a fixed lattice. The learned potential PET-MAD proposed the forms. Each defect is in its lowest held charge, and a group such as OH is whole unless a note says otherwise. A layer's band edges are calculated apart, in the same functional on a k-mesh, and lined up by the potential at its inner atoms. They are the bulk material's, and lack a thin layer's confinement, though a monolayer's are those of the lone sheet. A crystal's have r²SCAN's shift from spin–orbit coupling, which nothing else has, and a glass's lie in the tails of its bands. Against 10 measured activation energies of H₂'s reaction with dangling bonds and of the H's loss, with zero-point terms, HSE06 was 0.35 eV off on average (16% of their size). That missed our marks, but beat predicting no change between like cases. The others' mean misses were: HISS 0.36 eV (17%), r²SCAN 0.39 eV (18%). At the Si and Ge of a channel, its barriers counted from H₂ in the gas were on average 0.33 eV too low (21%), and its energies to free an H atom 0.48 eV too high (18%). Some of the measured barriers count from H₂ dissolved in the oxide, which could move that first error by 0.1 eV (6%) either way. Those are all in Si, SiGe, SiC or SiO₂, and no other material's, passivant's or step's energy was checked. r²SCAN's anharmonic X–H stretches were on average 2.6% from 12 measured ones, some of them on free surfaces. That failed our check, as it did no better between like cases than predicting no change. Against 10 measured levels of dangling bonds at Si and SiC under SiO₂, HSE06 was 0.58 eV off on average (28% of the gap). That failed our check, as it did no better between like cases than predicting no change. On Si its +1/0 levels were on average 0.31 eV too low (28%), and its 0/−1 levels 0.13 eV too high (12%). On SiC those of a C adatom over a second-layer C, which may not be the measured centre, were 2.01 eV too high (62%). Against 46 measured levels of main-group defects in bulk crystals, placed in the middle of such stacks' channels, HSE06 gave a value for 43, and was 0.13 eV off on average (7% of the gap). That missed our marks, but beat predicting no change between like cases. Against 24 measured levels of transition metals placed likewise, HSE06 was 0.18 eV off on average (13% of the gap). That passed our check. Against 9 measured levels in insulators, which are less surely assigned, HSE06 gave a value for 7, and was 0.54 eV off on average (8% of the insulator's calculated gap), mostly too low. That missed our marks, but beat predicting no change between like cases. Against 36 measured valence offsets at insulators, HSE06 was 0.73 eV off on average (36% of their size), mostly too low. That missed our marks, but beat predicting no change between like cases. HSE06's isotropic hyperfine couplings were a median of 22% from 9 measured ones. That missed our marks, but beat predicting no change between like cases."], "members": [{"member": "Cl", "note": "At mid-gap HSE06 has the charge +1 when bare, and 0 with the passivant. The stack was built round an H atom at this site, so a larger passivant may have less room than one that was there as the insulator grew. Bare: In r²SCAN charge 0 lies 0.57 eV lower, by its relaxation alone, once the defect has moved to a site nearby, which isn't counted here.", "HSE06": -2.08, "HISS": -2.33, "r²SCAN": -2.28}, {"member": "F", "note": "At mid-gap HSE06 has the charge +1 when bare, and 0 with the passivant. The stack was built round an H atom at this site, so a larger passivant may have less room than one that was there as the insulator grew. Bare: In r²SCAN charge 0 lies 0.57 eV lower, by its relaxation alone, once the defect has moved to a site nearby, which isn't counted here.", "HSE06": -4.76, "HISS": -5.07, "r²SCAN": -4.84}, {"member": "H", "note": "At mid-gap HSE06 has the charge +1 when bare, and 0 with the passivant. Bare: In r²SCAN charge 0 lies 0.57 eV lower, by its relaxation alone, once the defect has moved to a site nearby, which isn't counted here.", "HSE06": -0.61, "HISS": -0.73, "r²SCAN": -0.57}, {"member": "OH", "note": "At mid-gap HSE06 has the charge +1 when bare, and 0 with the passivant. The stack was built round an H atom at this site, so a larger passivant may have less room than one that was there as the insulator grew. Bare: In r²SCAN charge 0 lies 0.57 eV lower, by its relaxation alone, once the defect has moved to a site nearby, which isn't counted here.", "HSE06": -4.22, "HISS": -4.54, "r²SCAN": -4.27}, {"member": "P in place of the Si", "note": "At mid-gap HSE06 has the charge +1 when bare, and 0 with the passivant. Bare: In r²SCAN charge 0 lies 0.57 eV lower, by its relaxation alone, once the defect has moved to a site nearby, which isn't counted here.", "HSE06": 1.18, "HISS": 1.27, "r²SCAN": 1.31}], "agreement": {"margin": 0.05, "all methods": {"on_each_member's_sign": {"agree": 5, "disagree": 0}, "on_each_pair's_order": {"agree": 10, "disagree": 0}}, "HISS against HSE06": {"on_each_member's_sign": {"agree": 5, "disagree": 0}, "on_each_pair's_order": {"agree": 10, "disagree": 0}, "mean_difference": -0.182, "mean_absolute_difference_as_percent_of_the_mean_size": 8.5, "mean_absolute_difference_in_changes_between_members_as_percent_of_their_mean_size": 6.5}, "r²SCAN against HSE06": {"on_each_member's_sign": {"agree": 5, "disagree": 0}, "on_each_pair's_order": {"agree": 10, "disagree": 0}, "mean_difference": -0.032, "mean_absolute_difference_as_percent_of_the_mean_size": 3.9, "mean_absolute_difference_in_changes_between_members_as_percent_of_their_mean_size": 5.0}}}]}